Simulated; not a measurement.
{"formula": "NH4Fe(SO4)2·2H2O", "space_group": "P1", "property": "effective masses", "method": {"name": "r²SCAN+U+rVV10 without spin–orbit coupling or phonons, as the bare bands' conductivity masses, averaged over each edge's carriers at 300 K", "program": "The DFT code and BoltzTraP2 26.3.1"}, "notes": ["A carrier's mass is the harmonic mean over directions.", "The distance to the next band is the least at one k-point, among the states within 0.1 eV of the edge.", "A density-of-states mass is that of one band with both spins which would hold as many carriers.", "The moments are held in their order, which a real crystal may have lost at 300 K. Another order, even of nearly the same energy, can halve or double a heavy mass.", "Values are capped at 50 mₑ. A heavier mass is only rough, and the interpolation's noise can make it far too light.", "These masses can depend strongly on the U, and with the same U two codes differed by a quarter in one of our tests. Real carriers in such a crystal may hop as small polarons, which are left out.", "Coordinates of k are in the reciprocal axes of the conventional cell.", "The remaining notes are on the crystal's structure and ground state.", "In our tests on oxides, the gap in r²SCAN with a U missed measured ones by 0.5 eV on average, and was about as often too wide as too narrow.", "r²SCAN+U+rVV10 can choose the wrong magnetic order, or give one to a crystal that really has none."], "caution": "Some of these results are doubtful; see the notes after them.", "values": {"electron_mass_mₑ": 30, "electron_masses_by_direction_mₑ": {"along a": 10, "at 16° from b": "over 50", "at 14° from the normal to the ab plane": "over 50"}, "electron_density_of_states_mass_mₑ": 13, "effective_density_of_conduction_states_at_300_K_per_cm3": 1.2e+21, "conduction_bottom_at": "zone-boundary point k = (0, 0.5, 0)", "distance_to_the_next_conduction_band_of_its_spin_eV": 0.06, "distance_to_the_conduction_bottom_of_the_other_spin_eV": 3.63, "hole_mass_mₑ": 9.3, "hole_masses_by_direction_mₑ": {"at 3° from [1−1−1]": 4.4, "at 25° from the normal to the bc plane": 15, "at 16° from [1−11]": 37}, "hole_density_of_states_mass_mₑ": 6.4, "effective_density_of_valence_states_at_300_K_per_cm3": 4e+20, "valence_top_at": "zone-boundary point k = (0, 0, 0.5)", "distance_to_the_next_valence_band_of_its_spin_eV": 0.16, "distance_to_the_valence_top_of_the_other_spin_eV": 0.19}, "structure": {"cell": {"a": 4.499, "b": 5.584, "c": 8.531, "alpha": 100.54, "beta": 97.92, "gamma": 97.21}, "sites": [["N", "1a", 0.0251, -0.0022, -0.0034], ["H", "1a", 0.0511, 0.6465, 0.6637], ["H", "1a", 0.1041, 0.1714, 0.0645], ["H", "1a", 0.2001, 0.8971, 0.0027], ["H", "1a", 0.3751, 0.6919, 0.6046], ["H", "1a", 0.6422, 0.3025, 0.3947], ["H", "1a", 0.8491, 0.9144, 0.0423], ["H", "1a", 0.9556, 0.0106, 0.8794], ["H", "1a", 0.9574, 0.3472, 0.328], ["Fe", "1a", 0.0098, 0.9972, 0.4948], ["S", "1a", 0.4038, 0.7022, 0.2594], ["S", "1a", 0.61, 0.2925, 0.7298], ["O", "1a", 0.1916, 0.7609, 0.6203], ["O", "1a", 0.2094, 0.895, 0.3061], ["O", "1a", 0.2277, 0.4554, 0.2374], ["O", "1a", 0.3652, 0.265, 0.5833], ["O", "1a", 0.5202, 0.7458, 0.1154], ["O", "1a", 0.4875, 0.2455, 0.8699], ["O", "1a", 0.6543, 0.726, 0.4011], ["O", "1a", 0.7848, 0.5389, 0.7507], ["O", "1a", 0.8079, 0.0983, 0.6833], ["O", "1a", 0.8185, 0.2294, 0.3687]], "relaxed_in": "r²SCAN+U+rVV10 (U = 2.5 eV on Fe)", "starting_structure": "a calculated one from the Materials Project"}, "ground_state": {"method": "r²SCAN+U+rVV10", "program": "dft", "energy_above_hull_meV_per_atom": 8, "magnetic_order": "ferromagnetic", "kind_of_order_is_decided_in_this_method": false}, "notes_on_the_results": {"notes": ["Electrons, whose edge lies at the zone-boundary point k = (0, 0.5, 0): 10.5 mₑ along a, 470 at 16° from b and 830 at 14° from the normal to the ab plane, with a harmonic mean of 30.4. Their density-of-states mass, that of one band with both spins which would hold as many carriers as all their valleys do, is 12.9 mₑ. At the edge's own wavevector, the next band of its spin lies 0.19 eV higher. Among the states within 0.1 eV of the edge, that vertical distance falls to about 0.06 eV. The other spin's edge lies about 3.63 eV higher.", "The remaining notes are on the crystal's structure and ground state.", "The magnetic order is undecided, since the lowest states are too close to rank with confidence.", "The gap depends on the order: in r²SCAN+U+rVV10 and on the same k-points, another state, with opposed spins and no net moment, has a gap that is 0.06 eV wider."], "on_the_method": {"known_error": "We have no test on magnets or on bands as narrow as its electrons' and holes', whose masses depend strongly on the functional and the U, and whose real carriers often hop as small polarons."}}, "run_times": {"this_property": ["r²SCAN+U+rVV10 single point with band energies, 4 runs (22 atoms, 224 k-points, spin-polarised): from 45 s to 1.8 min (both of those: bands at 320 k-points) on 16 vCPUs, summing to 4.2 min.", "BoltzTraP2, band interpolation and Boltzmann transport (22 atoms, 10 bands, 401 irreducible k-points): 6 s on 4 vCPUs (Intel Xeon).", "Together these used 67 vCPU-minutes."]}}